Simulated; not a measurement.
{"formula": "NdPt2Ge2", "space_group": "I4/mmm", "property": "plasma frequency and Fermi velocity", "method": {"name": "r²SCAN", "program": "Our DFT code and BoltzTraP2 26.3.1", "known_error": "In our tests on 28 metals, its plasma frequencies missed the measured ones by 13% in the median and were mostly too high, most of all in the magnets Fe and FeSn, at 1.7 and 2.6 times the measured."}, "notes": ["BoltzTraP2 interpolated the bands from 180 irreducible k-points. The sums over the Fermi surface are at 300 K, without spin–orbit coupling. The plasma frequency is Drude's, unscreened. All electrons are taken to have one mean free path λ, which isn't calculated. Correlations that make electrons heavier are left out.", "The remaining notes are on the crystal's structure and ground state.", "A real form can lie above another if it is made at high pressure or temperature. DFT can also misrank two forms, as r²SCAN puts rutile above anatase, and hcp Co above bcc.", "Nd is calculated as trivalent, with its 4f electrons held in the core, so their moment and levels are left out. Its PAW file is pslibrary's, regenerated with an added f projector that was set by agreement with VASP.", "The ground state's values with spin–orbit coupling are our DFT code's without it, plus the changes that VASP finds in r²SCAN, since our DFT code can't add it with our PAW files that hold 4f electrons in the core."], "values": {"plasma_frequency_eV": 5.18, "rms_fermi_velocity_1e5_m_per_s": 6.21, "resistivity_times_mean_free_path_1e-16_ohm_m2": 12.3, "lowest_plasma_frequency_eV": 4.76, "highest_plasma_frequency_eV": 5.95, "resistivity_times_mean_free_path_along_best_axis_1e-16_ohm_m2": 10.2, "resistivity_times_mean_free_path_along_worst_axis_1e-16_ohm_m2": 13.7}, "structure": {"cell": {"a": 4.369, "c": 10.006}, "sites": [["Nd", "2a", 0, 0, 0], ["Pt", "4d", 0, 0.5, 0.25], ["Ge", "4e", 0, 0, 0.375]], "relaxed_in": "r²SCAN", "starting_structure": "a calculated one from the Materials Project"}, "ground_state": {"method": "r²SCAN", "program": "our DFT code", "energy_above_hull_meV_per_atom": 101, "magnetic_order_without_4f_moments": "none"}, "notes_on_the_results": {"notes": ["The plasma frequency is 4.76 eV in the ab plane and 5.95 along c, with a root mean square of 5.18. On their own k-mesh, these sums have 0.51 states per eV and atom at the Fermi level.", "The resistivity times λ is 13.7 × 10⁻¹⁶ Ω m² in the ab plane and 10.2 along c, with a harmonic mean of 12.3.", "The remaining notes are on the crystal's structure and ground state.", "The crystal lies 101 meV per atom above another structure of this formula, one built by analogy with a form of LaPt₂Ge₂, in space group P2_1/c."]}, "run_times": {"this_property": ["Our DFT code, r²SCAN single point with band energies, 3 runs (5 atoms, 512 k-points): from 13 s (bands at 89 k-points) to 24 s (bands at 320 k-points) on 4 vCPUs (AMD EPYC), summing to 53 s.", "BoltzTraP2, band interpolation and Boltzmann transport, 2 runs (5 atoms, 4 bands): 10 s (89 irreducible k-points) and 12 s (180 irreducible k-points) on 4 vCPUs (AMD EPYC).", "Together these used 5.0 vCPU-minutes."]}}